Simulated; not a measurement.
{"material": "amorphous Al₆₇Si₂₄Zr₉ oxynitride with 35% N", "family": "silicate glasses and oxynitrides", "design": {"base": "Al", "second": "Zr", "second_percent": 9, "third": "Si", "third_percent": 24, "fourth": null, "fourth_percent": 0, "nitrogen": 35}, "nominal_atomic_percent": {"Al": 27.72, "N": 20.52, "O": 38.11, "Si": 9.93, "Zr": 3.72}, "method": "The learned potential PET-MAD-S 1.6 cooled 6 melts of about 101 atoms (starting temperature 3500 to 4200 K) at 78 to 93 K/ps, with its pressure corrected to DFT's, to 45% of their starting temperature, and then to 300 K in a few ps. r²SCAN+rVV10 then relaxed each glass's atoms and volume at 0 K. Springs kept the hot anions from pairing. So fast a quench leaves more disorder than a real glass has, and the composition may really crystallise or unmix. VASP then calculated the cells in r²SCAN+rVV10 at one k-point, without spin. A cell counts as relaxed if no force is over 0.15 eV/Å. A learned potential proposes how the ions follow a strain or a field, and directions in which it slides are pinned. That can leave one cell's modulus a fifth too high. The moduli are Voigt's averages, an upper bound. Neighbours are counted within 1.32 times the cation's usual distance to its three nearest anions, and their means are over the cations. The mean bond length averages each kind of bond's median. The formation energy is from the elements' crystals and molecules, whose runs had their own cutoff and k-meshes, with no correction. The electrons' responses are plain r²SCAN's. The spectrum is of independent electrons on a finer mesh, with the empty bands raised by HSE06's shift. Tauc's line is fitted where α is 30,000 to 200,000 per cm, and no gap is given where it ends well below the cells' lowest transitions. The index is at 633 nm, from ε∞ in a finite field, with that spectrum's dispersion.", "check_against_measurements": {"summary": "Against measurements on dense films and bulk glasses of oxides and oxynitrides, this method's mean error, and its root-mean-square error in a change, were: density 1% low and 5% (45 cases); Young's modulus 18% low and 21% (29 cases); index 1% high and 3% (34 cases); dielectric constant κ 3% low and 37% (76 cases); Tauc gap 13% low and 23% (31 cases, and 1 with no value). Over amorphous materials of all sorts, they were 1% high and 2% for 50 bond lengths, and 1% high and 13% for 53 coordination numbers. No formation energy or thermal conductivity was compared.", "properties": {"density": {"bar": "met", "least_change_taken_as_resolved": "12%"}, "Young's modulus": {"bar": "missed, with an error in a change of 21% (23% among films), against a bar of 11% and 64% for predicting no change", "least_change_taken_as_resolved": "26%"}, "refractive index": {"bar": "missed, with an error in a change of 4.1% among films, against a bar of 3.5% and 19% for predicting no change", "least_change_taken_as_resolved": "7%"}, "dielectric constant κ": {"bar": "missed, with an error in a change of 37% (45% among films), against a bar of 15% and 90% for predicting no change", "least_change_taken_as_resolved": "45%"}, "Tauc gap": {"bar": "missed, with an error in a change of 23%, against a bar of 9% and 39% for predicting no change", "least_change_taken_as_resolved": "26%"}, "mean bond length": {"bar": "missed, with an error in a change of 2.7% among films, against a bar of 2% and 22% for predicting no change", "least_change_taken_as_resolved": "4%"}, "mean coordination number": {"bar": "missed, with an error in a change of 13% (15% among films), against a bar of 10% and 69% for predicting no change", "least_change_taken_as_resolved": "17%"}}}, "density_g_per_cm3": {"mean": 3.289, "standard_error": 0.032, "cells": 6}, "youngs_modulus_gpa": {"mean": 168.207, "standard_error": 4.681, "cells": 6}, "refractive_index": {"mean": 1.856, "standard_error": 0.006, "cells": 4}, "static_dielectric_constant": {"mean": 9.338, "standard_error": 0.38, "cells": 4}, "tauc_gap_ev": {"mean": 4.142, "standard_error": 0.101, "cells": 4}, "mean_coordination": {"mean": 4.424, "standard_error": 0.043, "cells": 6}, "mean_bond_length_angstrom": {"mean": 1.85, "standard_error": 0.004, "cells": 6}, "formation_energy_ev_per_atom": {"mean": -2.465, "standard_error": 0.011, "cells": 6}, "reuss_lower_bound_on_youngs_modulus_gpa": 158.137, "neighbours": {"Al": {"N": {"number": 1.667, "median_distance_angstrom": 1.886}, "O": {"number": 2.702, "median_distance_angstrom": 1.819}}, "N": {"Al": {"number": 2.258, "median_distance_angstrom": 1.886}, "Si": {"number": 0.96, "median_distance_angstrom": 1.72}, "Zr": {"number": 0.395, "median_distance_angstrom": 2.209}}, "O": {"Al": {"number": 1.974, "median_distance_angstrom": 1.819}, "Si": {"number": 0.53, "median_distance_angstrom": 1.656}, "Zr": {"number": 0.357, "median_distance_angstrom": 2.158}}, "Si": {"N": {"number": 1.983, "median_distance_angstrom": 1.72}, "O": {"number": 2.033, "median_distance_angstrom": 1.656}}, "Zr": {"N": {"number": 2.227, "median_distance_angstrom": 2.209}, "O": {"number": 3.727, "median_distance_angstrom": 2.158}}}, "spectrum": {"note": "Near and below the gap it includes the defect states that so fast a quench leaves.", "photon_energy_ev": [3.1, 3.6, 4.1, 4.6, 5.1, 5.6, 6.1, 6.6, 7.1], "epsilon_2": [0.0, 0.0, 0.015, 0.075, 0.32, 0.693, 0.899, 1.263, 1.691]}, "notes_on_the_results": {"remarks": ["HSE06's highest filled and lowest empty levels at Γ, which may be a defect's, lie 3.99, 4.26, 4.24, 3.80 eV apart in the cells. It puts the six levels on each side of the gap 0.99 eV further apart, on average, than r²SCAN does.", "Tauc's line is fitted to the cells' mean r²SCAN spectrum of independent electrons, raised by that much, where α is 30,000 to 200,000 cm⁻¹. α first reaches 10,000 cm⁻¹ at 4.75 eV and 100,000 cm⁻¹ at 5.65 eV.", "The cells' own indices are 1.871, 1.845, 1.848, 1.862, and those cells' mean density is 3.254 g/cm³."]}, "run_times": ["melt and quench on the learned potential PET-MAD-S 1.6 (with VASP's single points, to correct its pressure), 6 runs (99 to 104 atoms): 5,188 to 6,722 s each on 4 vCPUs (AMD EPYC, Intel Xeon).", "r²SCAN+rVV10 relaxation in VASP, 6 runs (99 to 104 atoms): 170 to 844 s each on 16 vCPUs (AMD EPYC, Intel Xeon).", "r²SCAN response to a field in VASP, 4 runs (99 to 104 atoms): 541 to 1,288 s each on 16 vCPUs (AMD EPYC, Intel Xeon).", "r²SCAN+rVV10 force constants in VASP, 4 runs (99 to 104 atoms): 352 to 618 s each on 16 vCPUs (AMD EPYC, Intel Xeon).", "r²SCAN+rVV10 elastic constants in VASP, 6 runs (99 to 104 atoms): 654 to 992 s each on 16 vCPUs (AMD EPYC).", "HSE06 levels in VASP, 4 runs (99 to 104 atoms): 143 to 194 s each on 16 vCPUs (AMD EPYC).", "r²SCAN optical spectrum in VASP, 4 runs (99 to 104 atoms): 366 to 804 s each on 16 vCPUs (AMD EPYC, Intel Xeon)."]}